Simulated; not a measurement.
{"material": "Hf0.25Zr0.75O2 with Y on 6.25% of the cation sites and compensating vacancies on 1.56% of the O sites, stress-free", "series": ["Fluorite oxides with 2 Y on cation sites and 1 anion vacancy, in a cell of 32 formula units, stress-free: the host changes", "Hf0.25Zr0.75O2 with 2 X on cation sites and 1 anion vacancy, in a cell of 32 formula units, stress-free: the element X changes", "Hf0.25Zr0.75O2 with 2n Y on cation sites and n anion vacancies, in a cell of 32 formula units, stress-free: the number n changes"], "method": "Plane-wave PAW DFT in our DFT code, with static nuclei, in a neutral periodic cell of 32 formula units, Zr23Hf7Y2O63. Structures were searched with the learned potential PET-MAD, which also proposed the steps, and relaxed on r²SCAN+rVV10's forces at the k-point (¼, ¼, ¼). Values in r²SCAN, PBEsol and LDA are each relaxed again in that functional, on its own lattice, and HSE06's are single points on the r²SCAN+rVV10 structures. Energies, gaps and charges are taken on four k-points that include Γ, after a search for lower electronic states, which also tries spin in the main method, and in the others if the gap is narrow. A gap is between the last filled and the first empty level there, a defect's included. The smooth cutoff is centred at 570 eV, or 510 eV in HSE06. The cell's edges are free and its angles held, but for the monoclinic phase's own. The polar phase's long axis is a, its polar and spacer layers alternate along b, and its polar axis is c. Space groups are those of the pure oxides. Each phase was tested for a plateau by relaxing its atoms further, towards 0.001 eV/Å, and then its cell if they moved, and any fall of over 0.5 meV per formula unit was kept. The cations are in one fixed quasi-random arrangement. Coordinations are Hoppe's effective ones, with their weighted bond lengths. PET-MAD tried each compensating vacancy or guest anion on each site in turn, separately in each stress-free phase. The search for the tetragonal phase leans against forms in which Hf and Zr lose their eighth bond, and of two searches for a sevenfold phase, one that keeps it whole is preferred to one that half collapses. Two cells' levels are lined up by the mean electrostatic potential at their O atoms. There is no vibrational, surface or interface energy.", "known_errors": ["The checks against measurements give mean differences, for r²SCAN+rVV10 unless another method is named. Our marks were set beforehand. A value's is in brackets, and changes between compositions or stresses have to be within 50% of their size, with 80% going the right way.", "The polar phase's lattice constants, against measured ones of HfO2 with Ce, Y or Zr and of ZrO2: 0.6% off on 16 values (mark 1%). This met our marks.", "The HSE06 gap, against a film of Hf0.5Zr0.5O2: 6% too high on 1 value (mark 10%). This met our marks.", "The tetragonal phase's energy over the monoclinic's at 0 K, against the heats of that change in hot HfO2 and ZrO2: 28% too high on 2 values (mark 30%); the change is 98% off. This missed our marks.", "Whether the dopants with which one lab found a high remanent polarisation (Y, La, Sr, Ba, Nd, Sm and Er) favour polar over monoclinic HfO2, at 6.25%, more than those with a low one (Al, Ga, In, Mg, Co and Ni): 42 of 42 pairs go the right way. This met our marks. The order within either group wasn't tested.", "Which way HfO2's phases move with more Y, Sr, Ba, Mg or Ce, against experiment: 5 of 6 go the right way. This met our marks. The wrong one is Mg's.", "Other dopants weren't checked, nor the effects of vacancies or strain.", "VASP's r²SCAN+rVV10 differs by 6% on 23 energies (of 36 meV per formula unit on average).", "In undoped crystals, on 33 energies (of 47 meV per formula unit on average), the differences from the RPA are 6% for r²SCAN+rVV10, 33% for r²SCAN, 13% for PBEsol, 35% for LDA and 50% for HSE06.", "A doped cell's stress-free phases are searched twice, the second time harder. So a lower form may remain.", "Another quasi-random arrangement of the dopants changed 84 energies between phases by 24% on average, and 28 meV per formula unit at most."], "energy_over_the_polar_phase_meV_per_formula_unit": {"monoclinic (P2₁/c)": {"r²SCAN+rVV10": -27.6, "r²SCAN": -45.1, "PBEsol": -45.9, "LDA": -31.5, "HSE06": -59.5, "methods_agree_on_the_sign": "yes"}, "antipolar orthorhombic (Pbca)": {"r²SCAN+rVV10": -11.0, "r²SCAN": -7.6, "PBEsol": -8.6, "LDA": -10.3, "HSE06": -5.1, "methods_agree_on_the_sign": "yes"}, "tetragonal (P4₂/nmc)": {"r²SCAN+rVV10": 9.1, "r²SCAN": 15.2, "PBEsol": 8.4, "LDA": -9.7, "HSE06": 13.7, "methods_agree_on_the_sign": "no"}}, "lowest_of_these": {"r²SCAN+rVV10": "monoclinic", "r²SCAN": "monoclinic", "PBEsol": "monoclinic", "LDA": "monoclinic", "HSE06": "monoclinic"}, "r²SCAN+rVV10_over_the_polar_phase_in_two_other_quasi_random_arrangements_searched_once_meV_per_formula_unit": [{"monoclinic": -29.6, "antipolar": -12.4, "tetragonal": 3.5}, {"monoclinic": -29.4, "antipolar": -12.5, "tetragonal": 2.2}], "changes": {"from": "Hf0.25Zr0.75O2, stress-free", "the monoclinic (P2₁/c) phase's energy over the polar phase's, in meV per formula unit": {"r²SCAN+rVV10": 8.8, "r²SCAN": 7.8, "PBEsol": 8.6, "LDA": 10.2, "HSE06": 4.4, "methods_agree_on_the_sign": "yes"}, "the antipolar orthorhombic (Pbca) phase's energy over the polar phase's, in meV per formula unit": {"r²SCAN+rVV10": 4.3, "r²SCAN": 3.9, "PBEsol": 4.0, "LDA": 4.2, "HSE06": 3.9, "methods_agree_on_the_sign": "yes"}, "the tetragonal (P4₂/nmc) phase's energy over the polar phase's, in meV per formula unit": {"r²SCAN+rVV10": -31.2, "r²SCAN": -28.1, "PBEsol": -29.8, "LDA": -34.3, "HSE06": -29.1, "methods_agree_on_the_sign": "yes"}, "the polar phase's gap, in eV": {"r²SCAN+rVV10": -0.69, "r²SCAN": -0.61, "PBEsol": -0.55, "LDA": -0.6, "HSE06": -0.71, "methods_agree_on_the_sign": "yes"}, "the polar phase's last filled and first empty levels, in eV": {"HSE06": [0.0, -0.71]}}, "phases": {"polar orthorhombic (Pca2₁)": {"search": "PET-MAD relaxed 91 starts, of which 91 kept this phase, and r²SCAN+rVV10 refined 18.", "r²SCAN+rVV10": {"a_b_c_A": [5.272, 5.066, 5.101], "volume_per_cation_site_A3": 34.06, "by_element": {"Y": {"coordination": 6.4, "bond_A": 2.259, "bader_charge_e": 2.24}, "Zr": {"coordination": 6.7, "bond_A": 2.145, "bader_charge_e": 2.69}, "Hf": {"coordination": 6.6, "bond_A": 2.126, "bader_charge_e": 2.72}, "O": {"coordination": 3.4, "bond_A": 2.144, "bader_charge_e": -1.35}}, "mean_anion_shifts_from_fluorite_A": {"tetragonal_along_a": 0.345, "polar_along_c": 0.272, "antipolar_along_c": 0.267}, "rms_shift_from_the_pure_phase_A": 0.09}, "r²SCAN": {"a_b_c_A": [5.288, 5.077, 5.116]}, "PBEsol": {"a_b_c_A": [5.26, 5.058, 5.091]}, "LDA": {"a_b_c_A": [5.215, 5.022, 5.051]}, "gap_eV": {"r²SCAN+rVV10": 3.8, "r²SCAN": 3.87, "PBEsol": 3.4, "LDA": 3.37, "HSE06": 4.91}, "lowest_sites_found": [{"what": "anion vacancy", "bonded_sites": ["Hf", "Y", "Zr"], "nearest_dopant_A": 2.0}]}, "monoclinic (P2₁/c)": {"search": "PET-MAD relaxed 91 starts, of which 91 kept this phase, and r²SCAN+rVV10 refined 17.", "r²SCAN+rVV10": {"a_b_c_A": [5.323, 5.161, 5.216], "angles_deg": [90.0, 90.0, 99.2], "volume_per_cation_site_A3": 35.36, "by_element": {"Y": {"coordination": 6.8, "bond_A": 2.268, "bader_charge_e": 2.24}, "Zr": {"coordination": 6.6, "bond_A": 2.138, "bader_charge_e": 2.68}, "Hf": {"coordination": 6.6, "bond_A": 2.124, "bader_charge_e": 2.72}, "O": {"coordination": 3.4, "bond_A": 2.141, "bader_charge_e": -1.35}}}, "r²SCAN": {"a_b_c_A": [5.346, 5.178, 5.219], "angles_deg": [90.0, 90.0, 99.4]}, "PBEsol": {"a_b_c_A": [5.315, 5.155, 5.207], "angles_deg": [90.0, 90.0, 99.6]}, "LDA": {"a_b_c_A": [5.263, 5.113, 5.174], "angles_deg": [90.0, 90.0, 99.5]}, "gap_eV": {"r²SCAN+rVV10": 4.07, "r²SCAN": 4.13, "PBEsol": 3.63, "LDA": 3.59, "HSE06": 5.18}, "last_filled_and_first_empty_levels'_shifts_from_the_polar_phase_eV": {"HSE06": [0.05, 0.32]}, "lowest_sites_found": [{"what": "anion vacancy", "bonded_sites": ["Hf", "Zr", "Zr"], "nearest_dopant_A": 3.6}]}, "antipolar orthorhombic (Pbca)": {"search": "PET-MAD relaxed 91 starts, of which 91 kept this phase, and r²SCAN+rVV10 refined 18.", "r²SCAN+rVV10": {"a_b_c_A": [5.263, 5.039, 5.103], "volume_per_cation_site_A3": 33.84, "by_element": {"Y": {"coordination": 6.4, "bond_A": 2.257, "bader_charge_e": 2.24}, "Zr": {"coordination": 6.7, "bond_A": 2.148, "bader_charge_e": 2.69}, "Hf": {"coordination": 6.7, "bond_A": 2.13, "bader_charge_e": 2.72}, "O": {"coordination": 3.4, "bond_A": 2.146, "bader_charge_e": -1.35}}}, "r²SCAN": {"a_b_c_A": [5.272, 5.053, 5.118]}, "PBEsol": {"a_b_c_A": [5.252, 5.031, 5.093]}, "LDA": {"a_b_c_A": [5.213, 4.994, 5.052]}, "gap_eV": {"r²SCAN+rVV10": 3.93, "r²SCAN": 4.0, "PBEsol": 3.51, "LDA": 3.48, "HSE06": 5.03}, "last_filled_and_first_empty_levels'_shifts_from_the_polar_phase_eV": {"HSE06": [-0.1, 0.02]}, "lowest_sites_found": [{"what": "anion vacancy", "bonded_sites": ["Hf", "Y", "Zr"], "nearest_dopant_A": 2.0}]}, "tetragonal (P4₂/nmc)": {"search": "PET-MAD relaxed 91 starts, of which 91 kept this phase, and r²SCAN+rVV10 refined 18.", "r²SCAN+rVV10": {"a_b_c_A": [5.176, 5.089, 5.096], "volume_per_cation_site_A3": 33.56, "by_element": {"Y": {"coordination": 7.7, "bond_A": 2.313, "bader_charge_e": 2.26}, "Zr": {"coordination": 6.8, "bond_A": 2.159, "bader_charge_e": 2.69}, "Hf": {"coordination": 6.6, "bond_A": 2.14, "bader_charge_e": 2.73}, "O": {"coordination": 3.4, "bond_A": 2.163, "bader_charge_e": -1.36}}, "rms_shift_from_the_pure_phase_A": 0.12, "share_of_Hf_and_Zr_with_eight_bonds_of_those_that_vacancies_allow": 0.99}, "r²SCAN": {"a_b_c_A": [5.201, 5.101, 5.107]}, "PBEsol": {"a_b_c_A": [5.157, 5.078, 5.086]}, "LDA": {"a_b_c_A": [5.093, 5.038, 5.048]}, "gap_eV": {"r²SCAN+rVV10": 4.6, "r²SCAN": 4.62, "PBEsol": 4.03, "LDA": 3.98, "HSE06": 5.72}, "last_filled_and_first_empty_levels'_shifts_from_the_polar_phase_eV": {"HSE06": [-0.13, 0.68]}, "lowest_sites_found": [{"what": "anion vacancy", "bonded_sites": ["Zr", "Zr", "Zr", "Zr"], "nearest_dopant_A": 4.0}]}, "non-polar orthorhombic (Pbcn)": {"search": "PET-MAD relaxed 163 starts, of which 112 kept this phase, and r²SCAN+rVV10 refined 18.", "not_found": "In r²SCAN+rVV10 it relaxed to a structure nearer to the tetragonal phase. It ended 0.13 Å rms from the pure tetragonal phase, with 0 atoms over 0.7 Å from its sites, and 7% of the way to the polar phase. That end lies at +18.1 meV per formula unit from the polar phase."}}, "r²SCAN+rVV10_structure_of_the_polar_phase": {"cell_A": [[10.545, 0.0, 0.0], [0.0, 10.132, 0.0], [0.0, 0.0, 10.202]], "fractional_positions": {"Y": "0.0123 0.0054 0.0026; 0.2354 0.5134 0.2582", "Zr": "0.0149 0.0090 0.4985; 0.9831 0.2442 0.2497; 0.0153 0.5088 0.0003; 0.0145 0.5092 0.5035; 0.9852 0.7415 0.2499; 0.9831 0.7405 0.7503; 0.2349 0.0119 0.2535; 0.2323 0.0054 0.7453; 0.2595 0.2328 0.9821; 0.2639 0.2407 0.5020; 0.2344 0.5085 0.7497; 0.2651 0.7417 0.9982; 0.5158 0.0088 0.0019; 0.5162 0.0060 0.5030; 0.5124 0.5113 0.4960; 0.4846 0.7441 0.2485; 0.4851 0.7414 0.7501; 0.7399 0.0075 0.2495; 0.7668 0.2420 0.5020; 0.7328 0.5110 0.2488; 0.7322 0.5076 0.7483; 0.7666 0.7390 0.9959; 0.7656 0.7429 0.5007", "Hf": "0.9813 0.2413 0.7507; 0.2658 0.7443 0.5027; 0.5019 0.2363 0.2582; 0.4856 0.2415 0.7515; 0.5143 0.5092 0.9967; 0.7338 0.0093 0.7517; 0.7654 0.2430 0.0000", "O": "0.1427 0.1513 0.1271; 0.1165 0.1480 0.3752; 0.1312 0.1448 0.6234; 0.1203 0.1489 0.8669; 0.0697 0.4049 0.1764; 0.1765 0.4077 0.4445; 0.0642 0.4110 0.6879; 0.1879 0.4119 0.9381; 0.1284 0.6542 0.1230; 0.1153 0.6484 0.3801; 0.1354 0.6445 0.6261; 0.1159 0.6400 0.8737; 0.0695 0.9137 0.1990; 0.1879 0.9157 0.4373; 0.0655 0.9090 0.6787; 0.1886 0.9054 0.9212; 0.3858 0.1411 0.1261; 0.3717 0.1102 0.3751; 0.3859 0.1091 0.6251; 0.3679 0.1008 0.8726; 0.4153 0.3555 0.4000; 0.3176 0.3388 0.6801; 0.4284 0.3427 0.9269; 0.3866 0.6088 0.1228; 0.3704 0.6197 0.3806; 0.3828 0.6054 0.6259; 0.3668 0.6067 0.8744; 0.3215 0.8512 0.1730; 0.4325 0.8460 0.4282; 0.3196 0.8406 0.6773; 0.4378 0.8401 0.9299; 0.6385 0.1444 0.1279; 0.6201 0.1420 0.3802; 0.6352 0.1444 0.6295; 0.6131 0.1450 0.8785; 0.5526 0.4072 0.1727; 0.6727 0.4029 0.4216; 0.5651 0.4054 0.6721; 0.6789 0.4075 0.9267; 0.6329 0.6427 0.1243; 0.6154 0.6445 0.3745; 0.6318 0.6424 0.6234; 0.6162 0.6430 0.8738; 0.5665 0.9153 0.1821; 0.6839 0.9088 0.4291; 0.5674 0.9098 0.6808; 0.6831 0.9122 0.9309; 0.8800 0.1150 0.1302; 0.8665 0.1067 0.3781; 0.8837 0.1058 0.6262; 0.8592 0.1127 0.8717; 0.8128 0.3461 0.1769; 0.9283 0.3439 0.4282; 0.8177 0.3422 0.6775; 0.9338 0.3383 0.9309; 0.8822 0.6058 0.1247; 0.8637 0.6060 0.3745; 0.8820 0.6070 0.6255; 0.8642 0.5982 0.8739; 0.8197 0.8431 0.1744; 0.9325 0.8401 0.4317; 0.8145 0.8417 0.6803; 0.9292 0.8281 0.9245"}}, "run_times": ["one phase's search with PET-MAD, and its r²SCAN+rVV10 relaxations in our DFT code, 20 runs (95 atoms): 526 to 3,050 s each on 8 vCPUs (AMD EPYC, AMD EPYC 9755, Intel Xeon, Intel Xeon 6975P-C).", "tighter r²SCAN+rVV10 relaxations of the phases in our DFT code, 12 runs (95 atoms): 50 to 110 s each on 8 vCPUs (AMD EPYC 9755).", "r²SCAN+rVV10 single points in our DFT code, with a search for lower electronic states and Bader charges (95 atoms): 1,598 s on 8 vCPUs (AMD EPYC 9755).", "the phases, bands and saddle relaxed again in r²SCAN, in our DFT code, with steps from PET-MAD (95 atoms): 1,569 s on 8 vCPUs (AMD EPYC 9755).", "tighter r²SCAN relaxations of the phases in our DFT code (95 atoms): 231 s on 8 vCPUs (AMD EPYC 9755).", "r²SCAN single points in our DFT code, with a search for lower electronic states (95 atoms): 618 s on 8 vCPUs (AMD EPYC 9755).", "the phases, bands and saddle relaxed again in PBEsol, in our DFT code, with steps from PET-MAD (95 atoms): 958 s on 8 vCPUs (AMD EPYC 9755).", "tighter PBEsol relaxations of the phases in our DFT code (95 atoms): 184 s on 8 vCPUs (AMD EPYC 9755).", "PBEsol single points in our DFT code, with a search for lower electronic states (95 atoms): 171 s on 8 vCPUs (AMD EPYC 9755).", "the phases, bands and saddle relaxed again in LDA, in our DFT code, with steps from PET-MAD (95 atoms): 1,710 s on 8 vCPUs (AMD EPYC 9755).", "tighter LDA relaxations of the phases in our DFT code (95 atoms): 147 s on 8 vCPUs (AMD EPYC 9755).", "LDA single points in our DFT code, with a search for lower electronic states (95 atoms): 191 s on 8 vCPUs (AMD EPYC 9755).", "HSE06 single points in our DFT code, with a search for lower electronic states (95 atoms): 64 s on one H100.", "r²SCAN+rVV10 single points in our DFT code, with a search for lower electronic states, 2 runs (95 atoms): 202 to 212 s each on 8 vCPUs (AMD EPYC 9755)."]}